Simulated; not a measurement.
{"formula": "ScNiIrSn", "space_group": "F-43m", "property": "optical response and colour of a metal", "method": {"name": "r²SCAN", "program": "dft", "known_error": "In our tests on 21 metals, its reflectance near 633 nm missed the measured one by 4 percentage points in the median, but by 19 to 28 in copper, TiN and AuAl₂, and in an earlier test by 38 in VN."}, "notes": ["The spectrum is that of independent particles, without local fields or spin–orbit coupling. The free electrons' damping isn't calculated, but taken as 0.1 eV. The transitions between bands are smeared by 0.1 eV, and their lifetimes, which would smooth peaks and dips, are left out.", "A reflectance is a flat surface's at normal incidence, and the colour is that of its mirror reflection in daylight. They and ε are means over polarisations. The film is free-standing and has that mean ε, and the sunlight is AM1.5G. The sphere is far smaller than the wavelength, and a value for a range is a mean over photon energy. The dip is the lowest clear local minimum from 390 to 750 nm, and its place is only rough.", "These are the figures of the magnetic order that is given, and can change much with that order. The plasma energy and colour can be far off if the moments are false. Its magnetic order, with its orbitals, has less symmetry than the structure, and so adds to any difference between polarisations. Domains, or warmth, would average that part out.", "The lowest plasmon is taken as the first energy at which ε₁ rises through zero with an ε₂ under 2, or under 5 if that zero is sharp. The strongest peak of energy loss can lie far higher. Over 8 eV ε₁ often grazes zero, so the plasmon can be many eV wide, and another zero could have counted. Its energy hasn't been tested against measurement.", "The remaining notes are on the crystal's structure and ground state.", "r²SCAN can give a metal moments that are too large, or that the real one lacks, and can choose the wrong order."], "values": {"unscreened_plasma_energy_of_free_electrons_eV": 2.32, "polarisation_of_plasmon_and_onset": "in the direction in which the crystal conducts best", "lowest_plasmon_eV": 14.59, "interband_onset_eV": null, "reflectance_percent": {"450 nm": 45, "550 nm": 40, "633 nm": 43, "650 nm": 44}, "permittivity_at_633_nm": {"ε1": 4.7, "ε2": 14}, "dip_in_reflectance": {"wavelength_nm": 560, "reflectance_percent": 39}, "interband_ε2": {"0.5 eV": 102, "0.75 eV": 96, "1 eV": 31, "1.25 eV": 10, "1.5 eV": 11, "2 eV": 13, "3 eV": 12, "5 eV": 13}, "colour_CIELAB": {"L*": 70, "a*": 2, "b*": -4, "C*": 4}, "sunlight_absorbed_by_an_opaque_piece_percent": 48, "daylight_through_a_10_nm_film_percent": 33, "width_of_hyperbolic_range_eV": null, "absorption_of_a_small_sphere_in_water_um2_per_um3": {"400 to 700 nm": 14, "700 to 1350 nm": 7.8}, "mean_interband_ε2_from_800_to_2500_nm": 48}, "structure": {"cell": {"a": 6.352}, "sites": [["Sc", "4a", 0, 0, 0], ["Ni", "4c", 0.25, 0.25, 0.25], ["Ir", "4d", 0.75, 0.75, 0.75], ["Sn", "4b", 0.5, 0.5, 0.5]], "relaxed_in": "r²SCAN", "starting_structure": "a calculated one from the Alexandria database"}, "ground_state": {"method": "r²SCAN", "program": "dft", "energy_above_hull_meV_per_atom": 71, "magnetic_order": "antiferromagnetic"}, "notes_on_the_results": {"notes": ["The free electrons' plasma energy is 2.32 eV (2.5 at 39° from c, 2.5 at 37° from b and 2.0 at 55° from c). The plasmon is given for light polarised in the direction in which the crystal conducts best. That polarisation's ε₁ first rises through zero at 0.25 eV, but with an ε₂ of 63 that is too damped to count as a plasmon. The lowest zero that is sharp, or has little loss, is the plasmon at 14.59 eV.", "Up to 8 eV, the mean ε₂ of the transitions between bands has local peaks of 112 at 0.6 eV, 15 at 1.7 eV, 15 at 2.7 eV and 16 at 4.5 eV. For light polarised in the direction in which the crystal conducts best, the ε₂ of the transitions between bands is already over 1 at 0.3 eV, the lowest energy that is looked at, so no onset is given. A clear window, in which it stays under 1 just above the plasmon, is looked for only where the plasmon lies under 5 eV.", "At 633 nm, depending on the polarisation, the reflectance runs from 41 to 44%, a contrast of 3 points.", "Between 0.5 and 5 eV, a small sphere of it in water absorbs with its most prominent peak at 1.36 eV, where its cross-section for each volume is 17 μm² per μm³ and ε is −4.5 + 7.9i for the polarisation that absorbs most. By 5 eV that cross-section has risen further, to 37. The sphere's plasmon needs ε₁ near −3.5 and a small ε₂.", "From 0.66 eV to 0.72 eV, ε₁ is negative for one polarisation and positive for another. But to count as hyperbolic it has to be larger in size than ε₂ in both, and no such range is 0.05 eV wide. Within that stretch it comes nearest at 0.70 eV, where ε is −9.3 + 100i at 35° from c and 8.6 + 113i at 55° from c.", "The order of its spins splits polarisations that the structure makes alike, so its contrast between polarisations and any hyperbolic range may owe something to that order, and aren't given as values."]}, "run_times": {"this_property": ["r²SCAN single point with independent-particle optics (8 atoms, 864 k-points, 130 bands, k·p interpolation between the k-points, spin-polarised): 71 s on 16 vCPUs (AMD EPYC)."]}}